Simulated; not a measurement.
{"formula": "C12H11BrN2O", "space_group": "P-1", "property": "spin–orbit splittings at the band edges", "method": {"name": "r²SCAN with spin–orbit coupling", "program": "dft", "known_error": "In our tests on 11 semiconductors with no atom heavier than tellurium, r²SCAN's split-off energies were typically 5% under the measured ones (in Carrier and Wei, arXiv:cond-mat/0403409), while its gaps are usually too narrow, and its spin splittings have had only one test against measurement (Sakano et al., arXiv:1205.3005)."}, "notes": ["The bands, and so the gap, were made self-consistent with spin–orbit coupling, with no atom moved.", "The crystal has an inversion, which with time reversal keeps every level twofold, so no band's spins are split.", "Coordinates of k are in the reciprocal axes of the conventional cell.", "The remaining notes are on the crystal's structure and ground state.", "In a crystal of molecules, the gap in r²SCAN+rVV10 was typically 35 to 45% narrower than by G₀W₀ in our tests."], "values": {"r²SCAN_gap_without_the_coupling_eV": 2.26, "r²SCAN_gap_with_the_coupling_eV": 2.26, "valence_top_at": "zone-boundary point k = (0.5, 0, −0.5)", "conduction_bottom_at": "zone-boundary point k = (0.5, −0.5, 0)", "valence_spin_splitting_meV": 0, "valence_spin_splitting_coefficient_α_eV_Å": 0, "conduction_spin_splitting_meV": 0, "conduction_spin_splitting_coefficient_α_eV_Å": 0}, "structure": {"cell": {"a": 7.581, "b": 8.906, "c": 8.584, "alpha": 96.39, "beta": 108.57, "gamma": 89.74}, "sites": [["C", "2i", 0.0248, 0.2493, 0.0168], ["C", "2i", 0.0687, 0.1397, 0.892], ["C", "2i", 0.2072, 0.004, 0.7382], ["C", "2i", 0.2443, 0.1157, 0.8689], ["C", "2i", 0.2858, 0.293, 0.5302], ["C", "2i", 0.272, 0.8329, 0.5439], ["C", "2i", 0.3568, 0.4134, 0.652], ["C", "2i", 0.3347, 0.6324, 0.3507], ["C", "2i", 0.407, 0.2095, 0.4668], ["C", "2i", 0.4271, 0.1896, 0.9654], ["C", "2i", 0.402, 0.7533, 0.4749], ["C", "2i", 0.4546, 0.5478, 0.2864], ["H", "2i", 0.0504, 0.3652, -0.0038], ["H", "2i", 0.1128, 0.232, 0.1414], ["H", "2i", 0.1208, 0.7647, -0.0088], ["H", "2i", 0.1383, 0.2648, 0.485], ["H", "2i", 0.1254, 0.7979, 0.4867], ["H", "2i", 0.1868, 0.6036, 0.3064], ["H", "2i", 0.3546, 0.1143, 0.3725], ["H", "2i", 0.425, 0.3118, 0.9612], ["H", "2i", 0.4667, 0.1692, 0.0953], ["H", "2i", 0.4032, 0.453, 0.192], ["H", "2i", 0.4654, 0.8549, 0.0851], ["O", "2i", 0.0229, 0.9629, 0.6862], ["N", "2i", 0.0635, 0.9495, 0.2141], ["N", "2i", 0.3277, 0.9363, 0.6678], ["Br", "2i", 0.1905, 0.5287, 0.7391]], "relaxed_in": "r²SCAN+rVV10", "starting_structure": "a measured one from the Crystallography Open Database"}, "ground_state": {"method": "r²SCAN+rVV10", "program": "dft", "energy_above_hull_meV_per_atom": 306, "magnetic_order": "none"}, "notes_on_the_results": {"notes": ["Without the coupling, neither edge is a threefold level that lies clear of the other bands, so no split-off energy is given.", "The remaining notes are on the crystal's structure and ground state.", "Its volume ends 8% smaller than in the measured structure from which it began. The calculation leaves out thermal and zero-point expansion."]}, "run_times": {"this_property": ["r²SCAN single point, 2 runs (54 atoms): 5 s (3×3×3 k-mesh) and 19 s (80 k-points) on 16 vCPUs (AMD EPYC).", "r²SCAN single point with band energies, 3 runs (54 atoms, 3×3×3 k-mesh): from 10 s (bands at 53 k-points) to 25 s (bands at 15 k-points) on 16 vCPUs, summing to 59 s.", "r²SCAN+SOC single point with band energies (54 atoms, 3×3×3 k-mesh, with a search for the band edges over many further k-points): 18 s on 16 vCPUs (AMD EPYC).", "Together these used 27 vCPU-minutes."]}}